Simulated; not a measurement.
{"property": "adsorption energy", "adsorbate": "SiH(NMe2)3", "adsorbate_name": "tris(dimethylamino)silane", "adsorbate_formula": "C6H19N3Si", "surface": "θ-TaN(0001), with a full layer of NH in the places of the next N", "series": ["Adsorption of the dimethylaminosilanes on θ-TaN(0001), with a full layer of NH in the places of the next N, changing the number of amino groups", "Adsorption of SiH(NMe2)3 on NHx-ended nitrides, changing the nitride"], "definition": "The energy of the slab with one adsorbate, less those of the relaxed clean slab and the free adsorbate, so that a negative one means binding. It has no zero-point, thermal or spin–orbit term.", "method": "Plane-wave PAW DFT, with a dipole correction and Gaussian smearing of 0.2 eV, extrapolated to none. r²SCAN+rVV10 relaxed the slabs at a cutoff of 570 eV with a shifted 2×2 mesh, and their energies are single points with a shifted 3×3 mesh. rev-vdW-DF2 and vdW-DF2 each relaxed the lowest structure and its references again, with no search of its own (so a looser form may be lower in it) and with the slab scaled to its own lattice, at 510 eV (570 for vdW-DF2). The free adsorbate is in a box, at Γ with 0.01 eV of smearing, relaxed from a conformer that the learned potential OrbMol chose. The DFT code's cutoffs are the middle of a smooth edge, and its single points have its search for lower electronic states. The slab's runs have no spin.", "slab": "The slab was cut from the bulk crystal, with 7 atomic layers, and Ta outermost on both sides. The lowest 3 are held at the bulk's places. Its cell has 48 Ta, 48 N and 12 H, and one adsorbate on one side, which is 1.12 per nm².", "search": "The learned potential PET-MAD with D3 and another learned potential proposed poses from 240 starts and 48 further moves. DFT took a few steps in 10 trials, and went on to relax 4. The search was for the whole molecule, and didn't look for its reactions, whose products may lie much lower. Starts were put in contact, so a barrier may lie between the gas and a structure here.", "known_errors": "This sort of face wasn't checked against measurements. On others r²SCAN+rVV10 mostly bound small adsorbates too strongly, with mean errors of 23% for atoms, radicals and CO on bare metals, 31% for other molecules there and 41% on bare conducting compounds. Against the RPA on its own structures, on Cu, Ru, Mo and TiN, r²SCAN+rVV10 bound molecules more strongly by 0.42 eV on average (44%, in 38 cases), and atoms and radicals by 0.45 eV (12%, in 17). rev-vdW-DF2 did so by 21% and 13%. In 70 random cases, two searches that were at least as thorough as this one differed by over 0.05 eV in five (by up to 1.2 eV, or about 50%), and in a sixth only one of them found a minimum with the molecule whole. So a lower structure is missed in a few per cent or more. In 25 cases, 1.3 to 2 times the area moved the energy by 0.02 eV on average (1%), and 0.19 at most. On ten metallic faces two more held layers moved CO's and O's energies by 0.06 eV on average (2%), and by 0.13 at most.", "notes": ["θ-TaN has the structure of WC, and isn't the usual hexagonal phase, ε. Barrier films are mostly cubic or amorphous. The full, ordered layer is an idealised ending."], "adsorption_energy_eV": {"r²SCAN+rVV10": -0.72, "rev-vdW-DF2": -0.6, "vdW-DF2": -0.65}, "agreement": "The 3 functionals agree on the sign. They span 0.12 eV, or 17% of r²SCAN+rVV10's value.", "log10_of_the_desorption_rate_per_s": {"about": "Only an estimate, which takes the binding energy for the barrier. Its prefactor of 1e16 per second is assumed, and could be off by two or three powers of ten. Each 0.1 eV of error in the energy is about another, and r²SCAN+rVV10 mostly binds too strongly, so the true rate is probably higher, and may lie outside the range. A reaction may come first.", "150 °C": {"r²SCAN+rVV10": 7, "range_over_the_functionals": [7, 9]}, "300 °C": {"r²SCAN+rVV10": 10, "range_over_the_functionals": [10, 11]}}, "in_r²SCAN+rVV10": {"geometry": {"about": "A bond here is a distance within 0.4 Å of the sum of two covalent radii, or 0.3 Å with H.", "binding": "No atom of it is within bonding distance of the surface, and it has no ordinary hydrogen bond.", "pair_that_comes_nearest_to_a_bond_ang": {"adsorbate H to surface H": 2.01}, "height_of_its_lowest_C_over_the_outermost_N_ang": 3.15, "its_most_changed_bonds_free_and_adsorbed_ang": {"Si–N": [[1.718, 1.728], [1.713, 1.712], [1.716, 1.715]]}, "largest_move_in_the_slab_but_for_H_ang": {"N": 0.01}, "shortest_distance_to_its_periodic_images_ang": 3.83}, "parts_of_the_energy_eV": {"straining_the_slab": 0.01, "straining_the_adsorbate": 0.03, "between_its_periodic_images_without_the_slab": -0.03, "joining_the_two_in_those_shapes": -0.73}, "rVV10's_term_within_the_whole_eV": -0.58, "bader_charges_e": {"net_on_the_adsorbate's_atoms": 0.0}, "dipole_of_the_free_adsorbate_debye": 0.69, "work_function_clean_and_covered_eV": [2.97, 3.11], "structure": {"about": "In Å, from the slab's nearest atom, with z along the outward normal.", "cell_ang": [[10.15, 0.0, 0.0], [-5.075, 8.79, 0.0], [0.0, 0.0, 32.0]], "adsorbate": ["Si -2.14 2.87 3.71", "H -2.19 2.49 5.15", "C -3.74 4.99 4.41", "N -3.43 3.97 3.43", "C -4.03 4.22 2.14", "H -3.37 5.98 4.10", "H -3.28 4.74 5.37", "H -4.82 5.06 4.56", "H -3.73 3.45 1.43", "H -3.72 5.20 1.73", "H -5.13 4.23 2.21", "C -3.67 0.87 2.58", "N -2.39 1.56 2.62", "C -1.29 0.65 2.32", "H -4.48 1.56 2.80", "H -3.72 0.05 3.31", "H -3.84 0.44 1.58", "H -1.18 -0.13 3.08", "H -0.35 1.21 2.26", "H -1.47 0.16 1.36", "C -0.18 4.26 2.33", "N -0.56 3.52 3.52", "C 0.54 3.23 4.40", "H -1.03 4.40 1.67", "H 0.60 3.73 1.76", "H 0.23 5.25 2.59", "H 1.05 4.15 4.72", "H 0.19 2.71 5.29", "H 1.30 2.59 3.91"], "nearest_atoms_of_the_slab": ["H 0.00 0.00 0.00", "H -0.08 2.90 0.00", "H -2.58 4.40 0.00", "H -5.17 2.91 0.00", "H -5.17 -0.01 0.01", "H -2.58 1.54 0.01", "H -5.14 5.86 0.01", "H -2.60 -1.49 0.02", "H -0.05 5.87 0.01", "H 2.49 4.39 0.01", "N -0.05 -0.01 -1.01", "N -2.59 4.38 -1.01", "N -5.14 2.92 -1.01", "N -2.60 1.46 -1.00", "N -5.14 -0.01 -1.00", "H -2.59 7.32 0.01", "N -0.06 2.91 -1.01", "N -2.60 -1.48 -1.00", "N -5.13 5.85 -1.00", "N -0.06 5.85 -1.00", "N 2.48 4.38 -1.00", "H 2.48 1.45 0.01", "N -2.59 7.31 -1.00", "Ta -3.45 2.92 -2.24", "Ta -3.44 -0.01 -2.23", "Ta -0.91 1.45 -2.24"]}}, "as_the_other_functionals_relaxed_it": {"rev-vdW-DF2": {"lattice_longer_by_percent": 0.3, "distance_from_its_H_to_H_ang": 2.04}, "vdW-DF2": {"lattice_longer_by_percent": 2.7, "distance_from_its_H_to_H_ang": 2.09}}, "orbital_levels_from_the_vacuum_eV": {"about": "An empty level within 1.2 eV of the vacuum is left out.", "r²SCAN+rVV10": {"free_adsorbate": {"highest_filled": -4.91}}}, "runs_below": "They are those on the slab with its adsorbate, and any that ran out of memory. The references' had like inputs, and are left out with their warnings. The first steps were stopped after six on purpose, which the DFT code can call a failure.", "run_times": ["relaxations with a learned potential, and not DFT (137 atoms): 39 s on one shared H100.", "search for poses with the learned potential PET-MAD-S 1.6.0 and D3 (137 atoms): 1,504 s on 16 vCPUs (AMD EPYC).", "r²SCAN+rVV10 first steps from several poses in the DFT code, 3 runs (137 atoms): 1,656 to 1,856 s each on 8 vCPUs (AMD EPYC, Intel Xeon).", "r²SCAN+rVV10 relaxation, 3 runs (137 atoms): 129 to 2,251 s each on 8 vCPUs (AMD EPYC, Intel Xeon).", "run in the DFT code that needed more memory, 2 runs: 1,282 to 1,408 s each on 8 vCPUs (AMD EPYC).", "r²SCAN+rVV10 single point (137 atoms): 762 s on 16 vCPUs (Intel Xeon).", "r²SCAN+rVV10 single point, 2 runs (137 atoms): 974 to 1,586 s each on 8 vCPUs (AMD EPYC, Intel Xeon).", "rev-vdW-DF2 relaxation (137 atoms): 865 s on 8 vCPUs (AMD EPYC).", "rev-vdW-DF2 single point (137 atoms): 216 s on 8 vCPUs (AMD EPYC).", "vdW-DF2 relaxation (137 atoms): 1,053 s on 8 vCPUs (Intel Xeon).", "vdW-DF2 single point (137 atoms): 496 s on 8 vCPUs (Intel Xeon)."]}